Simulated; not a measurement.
{"formula": "GaN", "crystal": "GaN", "space_group": "P6_3mc", "property": "how much a point defect lowers the lattice thermal conductivity", "of": {"defect": "As on N's site", "site": "2b (0.3333, 0.6667, 0.3768)", "charge": 2, "unpaired_electrons": 0, "masses_amu": {"As": 74.9, "N": 14.0}, "1e20_per_cm3_as_percent_of_the_atoms": 0.11}, "method": {"programs": "VASP 6.6.1, with our own scripts for the relaxations and force constants", "steps": ["The defect's spin and starting structure were taken from a separate search of ours in VASP, among several structures. By that search's energies in r²SCAN, set against HSE06's band edges, this is its stable charge for Fermi levels from 0 to 0.09 eV above the valence-band top, in a gap of 3.21 eV.", "The aim was to relax it in r²SCAN in supercells of 72 and 192 sites, and in HSE06 and PBEsol in 72, in a uniform background charge, and to take its force constants from moving the nearby atoms by ±0.02 Å, for its scattering of phonons. The runs have a cutoff of 420 eV and one k-point, away from Γ, but for r²SCAN's relaxation in the small supercell, which has 3 symmetric ones."], "sites_in_the_supercells": {"small": 72, "large": 192}}, "no_result": "Relaxed in r²SCAN, in the small supercell, its highest filled level lies only 0.05 eV below the lowest empty one of that spin. Its vibrations would then mix those levels, which force constants don't describe.", "structure": {"host": {"cell_in_Å": {"r²SCAN": {"a": 3.189, "c": 5.193}, "HSE06": {"a": 3.184, "c": 5.18}, "PBEsol": {"a": 3.181, "c": 5.182}}, "sites_in_r²SCAN": [["Ga", "2b", 0.3333, 0.6667, 0.0], ["N", "2b", 0.3333, 0.6667, 0.3768]], "starting_structure": "a calculated one from the Materials Project"}}, "notes": ["VASP prints its BRMIX warning once in a charged cell's first, rough run, since that starts from neutral atoms' density. That one is harmless."], "run_times": ["r²SCAN relaxation in VASP (72 atoms): 1,053 s on 32 vCPUs (Intel Xeon).", "r²SCAN relaxation in VASP (72 atoms): 220 s on 16 vCPUs (AMD EPYC)."]}